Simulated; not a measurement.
{"material": "amorphous SiO₂/largely crystalline HfO₂ with an oxide layer of 75% Ce and 25% V", "family": "dipole layers between amorphous silica and largely crystalline hafnia", "design": {"dopant": "V", "codopant": "Ce", "share": 75}, "added_cations_1e14_per_cm2": {"Ce": 5.44, "V": 1.81}, "method": "Learned potentials made this structure. NEP89 quenched the two films, and PET-MAD relaxed them, and then, with every mass set to 25 u, melted the middle of the stack at 5000 K, held it at 3200 K for 4.5 ps, cooled it to 1400 K in 9 ps and then to 100 K, and relaxed it. r²SCAN at 500 eV (PAW, Γ point, dipole correction) then relaxed it for up to 12 steps, towards 0.12 eV/Å. Atoms tagged 0 stayed where the potentials put them, and those tagged 2 moved as one body. The undoped stacks' and crystalline oxides' values were calculated beforehand in the DFT code, with the same PAW files. A threshold shift is the vacuum step of a blank, which is the same stack with a layer of HfO₂, less this stack's.", "check_against_measurements": "This method missed its check: for six elements, differences between mean shifts were 0.32 V off, where 0.25 was allowed and predicting no change gives 0.44. That supports a large change's direction, and not its size. The other quantities are unchecked. No measured shift was compared for Ce. No measured shift was compared for V.", "limits": "There is no silicon channel, gate metal or fixed charge, and the layer was put at the interface by hand. The potentials have no explicit long-range electrostatics. PET-MAD's energies favour large dipoles more than r²SCAN's do, so it probably exaggerates differences between layers. The slab's free faces can set its gap. The melt's height is fixed by an assumed volume for each oxide, which the added thickness mostly repeats.", "note": "This is one small glass. Its step scatters from glass to glass by 0.6 to 1.2 V, depending on the layer, so only the mean of many is a prediction. A state's shares are as the DFT code divides it among the atoms, and another division would give other shares.", "zero_of_the_shifts": "The blank only adds HfO₂ to HfO₂, which should shift nothing, yet its vacuum step lies 0.26 ± 0.05 V from that of the stack with no layer, for an unknown cause. So the zero of these shifts is unsure by about that much, and those from the blank were mostly more negative than the measured ones.", "threshold_shift_of_all_cells_V": {"mean": -0.461, "standard_error": 0.061, "cells": 122, "mean_from_the_stack_with_no_layer": -0.198}, "r2SCAN": {"vacuum_step_hafnia_less_silica_eV": -0.735, "slab_gap_eV": 1.437, "highest_filled_state_shares": {"Si": 0.0, "O": 0.95, "Hf": 0.04, "Ce": 0.01, "V": 0.0}, "lowest_empty_state_shares": {"Si": 0.0, "O": 0.05, "Hf": 0.0, "Ce": 0.95, "V": 0.0}, "threshold_shift_V": -0.891, "largest_force_left_eV_per_angstrom": 0.087, "dopants": {"Ce": {"effective_coordination_number": 5.32, "oxygen_bond_angstrom": 2.261, "share_of_its_oxygens_on_Si": 0.33, "share_of_its_oxygens_on_Hf": 0.48}, "V": {"effective_coordination_number": 3.77, "oxygen_bond_angstrom": 1.693, "share_of_its_oxygens_on_Si": 0.5, "share_of_its_oxygens_on_Hf": 0.12}}, "Si_O_Si_bridges": 41, "oxygens_on_one_Si": 14, "O_O_bonds": 0}, "structure_from_the_learned_potentials": {"cell_angstrom": [10.5, 10.5, 30.0], "elements": "Si Si O O Si O O Si O Si Si Si O O O O Si Si O O O O Si O O O O O Si O Si O O O O O Si O Si O Si O O O O O O O O O Si O Si Si Si Si O Si O O O O O Si Si O O O O O O Si O O O O O O Hf O O O O O Hf O O Hf O Hf O O Hf O O O Hf Hf O Hf Hf O O Hf O O O O Hf Hf O Hf Hf Hf O O O O Hf O O O O O O O Hf O Hf Hf O O Hf O O O O Hf Hf Hf O Hf O O Ce O Ce O O O O O O Ce O O O O Ce O O O V Ce V Ce O O O", "tags": "1001111011100101110100101010010110101001110001111110100011100001001110101122122121122222211111211212222112122221212111122211111121222121212111221111111111111111111111111", "positions_angstrom": [[8.963, 6.894, 14.501], [10.06, 7.42, 6.476], [2.42, 7.739, 7.614], [3.724, 8.047, 9.959], [5.257, 3.608, 14.005], [0.771, 3.465, 9.685], [6.242, 3.562, 10.449], [6.4, 3.985, 7.022], [5.659, 9.558, 10.449], [10.197, 3.442, 10.888], [5.954, 2.31, 11.42], [7.18, 6.887, 6.17], [9.618, 8.591, 7.528], [4.442, 1.787, 11.229], [2.889, 2.609, 8.538], [0.722, 9.387, 10.062], [1.12, 2.486, 13.248], [7.58, 4.201, 9.831], [6.654, 5.325, 6.08], [0.55, 9.258, 12.78], [2.307, 5.9, 5.819], [6.117, 7.909, 5.439], [4.56, 8.554, 14.101], [0.992, 3.598, 7.013], [3.848, 4.449, 10.228], [8.722, 7.001, 5.61], [9.597, 7.621, 11.142], [6.251, 1.048, 8.586], [8.091, 9.01, 7.893], [8.011, 8.156, 14.576], [3.432, 8.661, 8.464], [2.005, 1.108, 10.563], [1.147, 0.8, 17.051], [0.709, 1.144, 8.46], [8.767, 3.172, 10.221], [4.889, 4.062, 7.592], [9.105, 6.144, 11.54], [2.571, 5.163, 8.293], [4.986, 8.916, 6.064], [10.45, 2.385, 12.089], [1.522, 0.112, 9.398], [4.262, 4.778, 13.359], [0.806, 8.001, 5.572], [0.138, 6.085, 7.237], [6.625, 2.439, 6.441], [4.604, 7.194, 15.077], [7.008, 1.125, 11.067], [8.702, 6.096, 13.098], [0.722, 2.106, 14.755], [7.919, 5.632, 10.535], [4.435, 8.855, 11.188], [2.778, 10.134, 8.457], [0.507, 8.438, 11.396], [1.266, 2.675, 8.347], [3.678, 4.028, 8.659], [6.469, 0.862, 6.961], [4.796, 8.02, 12.545], [3.119, 0.999, 11.692], [6.102, 2.739, 12.952], [7.447, 4.266, 8.222], [7.717, 10.283, 6.905], [4.834, 8.659, 7.67], [3.55, 8.438, 5.378], [6.73, 0.097, 9.856], [1.484, 5.181, 7.067], [7.299, 7.582, 7.655], [0.761, 3.432, 17.132], [7.942, 9.636, 9.376], [10.303, 5.016, 11.365], [5.354, 0.035, 6.037], [3.445, 9.939, 11.819], [2.321, 7.546, 6.0], [5.268, 0.874, 20.739], [6.485, 8.215, 17.102], [3.737, 4.362, 24.572], [6.182, 7.857, 24.619], [0.179, 1.985, 19.486], [6.502, 6.105, 22.807], [7.618, 0.857, 23.087], [5.144, 4.36, 20.732], [3.781, 6.102, 22.611], [2.999, 4.893, 15.98], [2.622, 7.856, 20.954], [9.035, 9.604, 22.61], [7.619, 4.356, 23.093], [8.989, 7.857, 24.568], [3.736, 0.858, 24.562], [2.37, 7.854, 23.089], [6.177, 0.852, 24.612], [7.329, 9.493, 15.891], [5.4, 9.716, 18.843], [2.652, 4.333, 20.872], [9.2, 9.444, 20.525], [5.401, 6.085, 18.919], [8.983, 0.859, 24.563], [3.754, 0.601, 16.814], [1.664, 0.758, 19.035], [10.283, 6.104, 24.196], [7.906, 6.144, 19.015], [2.37, 4.356, 23.093], [5.035, 9.602, 24.191], [6.5, 2.607, 22.805], [1.255, 9.605, 22.809], [6.587, 4.417, 19.246], [10.352, 4.398, 20.559], [6.181, 4.352, 24.623], [7.942, 9.492, 19.031], [9.029, 2.61, 22.611], [5.032, 6.103, 24.199], [2.367, 0.857, 23.091], [3.78, 2.613, 22.612], [9.297, 6.141, 20.438], [7.622, 7.854, 23.092], [4.104, 2.601, 20.444], [1.251, 6.104, 22.802], [8.139, 0.857, 20.861], [5.647, 9.57, 14.744], [0.296, 9.764, 19.312], [9.172, 2.726, 20.521], [8.987, 4.362, 24.569], [3.783, 9.602, 22.606], [1.25, 2.605, 22.802], [2.654, 0.869, 20.907], [5.196, 7.883, 20.652], [6.823, 4.363, 17.197], [7.89, 7.836, 20.965], [1.393, 7.885, 19.222], [7.838, 4.351, 20.939], [10.282, 9.604, 24.198], [4.02, 6.127, 20.464], [0.932, 7.852, 24.619], [0.926, 0.857, 24.62], [5.032, 2.605, 24.198], [8.097, 2.645, 18.86], [0.93, 4.353, 24.619], [10.437, 7.799, 20.755], [3.739, 7.856, 24.561], [4.178, 9.648, 20.55], [10.281, 2.605, 24.196], [6.634, 7.803, 19.114], [2.344, 6.473, 13.822], [6.741, 0.888, 19.046], [6.506, 9.603, 22.799], [9.029, 6.107, 22.61], [9.62, 1.65, 16.746], [1.852, 8.409, 16.965], [1.373, 4.424, 18.917], [2.835, 2.525, 18.742], [4.44, 2.725, 15.038], [3.13, 9.189, 14.564], [0.144, 6.29, 18.798], [10.488, 7.325, 14.783], [9.401, 10.222, 15.764], [0.888, 9.171, 14.987], [2.715, 6.276, 18.926], [2.863, 9.511, 19.005], [8.491, 3.039, 15.491], [1.729, 3.956, 12.961], [2.634, 2.417, 16.212], [5.553, 2.604, 18.951], [7.304, 0.699, 17.085], [1.621, 7.242, 11.328], [7.62, 4.455, 15.774], [3.955, 9.136, 16.977], [3.542, 5.803, 14.699], [2.502, 5.393, 11.626], [8.643, 5.841, 15.718], [2.432, 1.5, 13.044], [6.36, 4.635, 14.611]]}, "structure_after_r2SCAN": {"cell_angstrom": [10.5, 10.5, 30.0], "elements": "Si Si O O Si O O Si O Si Si Si O O O O Si Si O O O O Si O O O O O Si O Si O O O O O Si O Si O Si O O O O O O O O O Si O Si Si Si Si O Si O O O O O Si Si O O O O O O Si O O O O O O Hf O O O O O Hf O O Hf O Hf O O Hf O O O Hf Hf O Hf Hf O O Hf O O O O Hf Hf O Hf Hf Hf O O O O Hf O O O O O O O Hf O Hf Hf O O Hf O O O O Hf Hf Hf O Hf O O Ce O Ce O O O O O O Ce O O O O Ce O O O V Ce V Ce O O O", "tags": "1001111011100101110100101010010110101001110001111110100011100001001110101122122121122222211111211212222112122221212111122211111121222121212111221111111111111111111111111", "positions_angstrom": [[9.058, 6.971, 14.438], [10.06, 7.42, 6.476], [2.42, 7.739, 7.614], [3.728, 8.05, 9.956], [5.364, 3.637, 13.919], [0.783, 3.475, 9.679], [6.252, 3.565, 10.409], [6.4, 3.985, 7.022], [5.665, 9.569, 10.405], [10.212, 3.471, 10.878], [6.006, 2.311, 11.387], [7.18, 6.887, 6.17], [9.618, 8.591, 7.528], [4.484, 1.803, 11.24], [2.889, 2.609, 8.538], [0.728, 9.404, 10.059], [1.145, 2.511, 13.227], [7.593, 4.225, 9.826], [6.654, 5.325, 6.08], [0.61, 9.305, 12.77], [2.307, 5.9, 5.819], [6.117, 7.909, 5.439], [4.688, 8.596, 14.06], [0.992, 3.598, 7.013], [3.854, 4.459, 10.218], [8.722, 7.001, 5.61], [9.619, 7.651, 11.149], [6.251, 1.048, 8.586], [8.091, 9.01, 7.893], [8.193, 8.302, 14.421], [3.432, 8.661, 8.464], [2.04, 1.121, 10.55], [1.327, 0.834, 16.946], [0.709, 1.144, 8.46], [8.779, 3.2, 10.223], [4.889, 4.062, 7.592], [9.127, 6.169, 11.527], [2.571, 5.163, 8.293], [4.986, 8.916, 6.064], [10.48, 2.414, 12.071], [1.531, 0.123, 9.399], [4.339, 4.775, 13.265], [0.806, 8.001, 5.572], [0.138, 6.085, 7.237], [6.625, 2.439, 6.441], [4.769, 7.23, 15.026], [7.053, 1.12, 11.046], [8.739, 6.097, 13.085], [0.748, 2.097, 14.716], [7.934, 5.658, 10.526], [4.461, 8.863, 11.167], [2.778, 10.134, 8.457], [0.529, 8.471, 11.406], [1.266, 2.675, 8.347], [3.678, 4.028, 8.659], [6.469, 0.862, 6.961], [4.881, 8.042, 12.509], [3.156, 1.01, 11.68], [6.246, 2.773, 12.893], [7.447, 4.266, 8.222], [7.717, 10.283, 6.905], [4.834, 8.659, 7.67], [3.55, 8.438, 5.378], [6.751, 0.098, 9.842], [1.484, 5.181, 7.067], [7.299, 7.582, 7.655], [0.897, 3.453, 17.026], [7.965, 9.637, 9.373], [10.329, 5.046, 11.339], [5.354, 0.035, 6.037], [3.481, 9.951, 11.808], [2.321, 7.546, 6.0], [5.509, 0.935, 20.621], [6.694, 8.3, 16.986], [4.001, 4.429, 24.455], [6.446, 7.924, 24.503], [0.407, 2.015, 19.384], [6.766, 6.172, 22.69], [7.883, 0.924, 22.97], [5.388, 4.437, 20.628], [4.045, 6.168, 22.494], [3.19, 4.933, 15.929], [2.874, 7.93, 20.844], [9.3, 9.671, 22.494], [7.884, 4.423, 22.976], [9.254, 7.924, 24.451], [4.0, 0.924, 24.446], [2.635, 7.921, 22.972], [6.442, 0.919, 24.495], [7.512, 9.594, 15.794], [5.612, 9.776, 18.723], [2.9, 4.397, 20.736], [9.426, 9.518, 20.407], [5.631, 6.164, 18.802], [9.248, 0.926, 24.447], [3.907, 0.665, 16.756], [1.902, 0.813, 18.929], [10.548, 6.171, 24.08], [8.135, 6.199, 18.889], [2.635, 4.423, 22.977], [5.3, 9.67, 24.074], [6.765, 2.674, 22.688], [1.52, 9.672, 22.692], [6.811, 4.496, 19.154], [10.597, 4.455, 20.416], [6.445, 4.419, 24.506], [8.18, 9.58, 18.896], [9.294, 2.677, 22.494], [5.297, 6.17, 24.082], [2.632, 0.924, 22.975], [4.044, 2.68, 22.496], [9.533, 6.202, 20.319], [7.886, 7.921, 22.976], [4.328, 2.68, 20.328], [1.516, 6.171, 22.685], [8.371, 0.921, 20.747], [5.779, 9.622, 14.678], [0.537, 9.833, 19.224], [9.413, 2.786, 20.408], [9.252, 4.429, 24.452], [4.048, 9.669, 22.49], [1.515, 2.672, 22.685], [2.904, 0.94, 20.776], [5.449, 7.958, 20.536], [6.945, 4.352, 17.103], [8.135, 7.906, 20.828], [1.609, 7.949, 19.135], [8.091, 4.412, 20.817], [10.547, 9.671, 24.081], [4.257, 6.202, 20.352], [1.196, 7.92, 24.502], [1.191, 0.924, 24.504], [5.297, 2.672, 24.081], [8.343, 2.691, 18.732], [1.195, 4.42, 24.502], [10.668, 7.866, 20.652], [4.004, 7.922, 24.444], [4.411, 9.709, 20.443], [10.546, 2.672, 24.079], [6.879, 7.866, 19.009], [2.496, 6.511, 13.8], [6.949, 0.959, 18.956], [6.771, 9.67, 22.682], [9.294, 6.174, 22.494], [9.786, 1.763, 16.689], [2.016, 8.448, 16.893], [1.603, 4.515, 18.794], [3.046, 2.597, 18.598], [4.556, 2.701, 14.909], [3.273, 9.235, 14.545], [0.37, 6.358, 18.688], [10.607, 7.308, 14.706], [9.569, 10.267, 15.762], [0.994, 9.178, 14.996], [2.949, 6.359, 18.813], [3.084, 9.557, 18.896], [8.668, 3.181, 15.376], [1.734, 3.996, 12.999], [2.768, 2.427, 16.11], [5.779, 2.675, 18.864], [7.446, 0.795, 16.963], [1.64, 7.274, 11.341], [7.723, 4.536, 15.684], [4.168, 9.186, 16.903], [3.716, 5.835, 14.644], [2.516, 5.416, 11.637], [8.637, 6.001, 15.696], [2.469, 1.546, 13.02], [6.412, 4.692, 14.559]]}, "run_times": ["melt and quench of 2 cells with the learned potential PET-MAD, 64 runs (169 atoms): 2,076 to 7,426 s each on 4 vCPUs (AMD EPYC, Intel Xeon).", "r²SCAN relaxation, 126 runs (169 atoms): 527 to 4,284 s each on 16 vCPUs (AMD EPYC, Intel Xeon).", "HSE06 single point, 4 runs (169 atoms): 1,064 to 1,341 s each on 16 vCPUs (AMD EPYC, Intel Xeon).", "r²SCAN relaxation, with no result as it passed its time limit: 21,604 s on 16 vCPUs (Intel Xeon)."]}